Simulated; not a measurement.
{"formula": "Pt2Sc2O7", "space_group": "Fd-3m", "property": "electric field gradients and quadrupole couplings", "method": {"name": "r²SCAN", "program": "dft", "known_error": "In our tests on 74 crystals, 83 quadrupole couplings of various elements lay typically 10% from the measured ones, and within 25% four times in five, though small ones can be far off."}, "notes": ["The gradients are for atoms at rest. Vzz is the tensor's principal value of largest size. A coupling is the size of eQVzz/h, for the isotope's tabulated quadrupole moment Q (Stone, IAEA, INDC(NDS)-0833, 2021). A site's number counts its element's sites in the structure's order.", "Spin–orbit coupling is left out, which can move the gradients at and beside Pt. In our tests it moved some heavy elements' by next to nothing, and Bi's in Bi₂Se₃ by over half.", "The remaining notes are on the crystal's structure and ground state.", "In our tests on compounds of Rh, Ir, Pd, Pt or Au with oxygen or a halogen, the gap in r²SCAN was typically 30 to 50% narrower than HSE06's, which may itself be too wide."], "structure": {"origin_choice": 2, "cell": {"a": 9.86}, "sites": [["Pt", "16c", 0, 0, 0], ["Sc", "16d", 0.5, 0.5, 0.5], ["O", "8b", 0.375, 0.375, 0.375], ["O", "48f", 0.3486, 0.125, 0.125]], "relaxed_in": "r²SCAN", "starting_structure": "a calculated one from the Materials Project"}, "values": {"sites": {"Pt": {"Vzz_1e21_V_per_m2": null}, "Sc": {"Vzz_1e21_V_per_m2": -3.19, "asymmetry": 0.0, "Vzz_axis": "along ⟨111⟩ (towards a neighbouring O)", "isotope": "45Sc", "quadrupole_coupling_size_MHz": 17.0, "highest_NQR_line_MHz": 3.64}, "O1": {"Vzz_1e21_V_per_m2": 0.0}, "O2": {"Vzz_1e21_V_per_m2": -11.3, "asymmetry": 0.74, "isotope": "17O", "quadrupole_coupling_size_MHz": 6.98, "highest_NQR_line_MHz": 1.93}}}, "ground_state": {"method": "r²SCAN", "program": "dft", "energy_above_hull_meV_per_atom": 0, "magnetic_order": "none"}, "notes_on_the_results": {"notes": ["In 10²¹ V/m², Vzz comes out as +6.76 (asymmetry 0.00) at Pt. That isn't given as a value, since it's what is left of large parts that cancel, on which our codes have disagreed.", "Among the atoms of Sc, Vzz lies along 4 different directions."]}, "run_times": {"this_property": ["r²SCAN single point with electric field gradients (22 atoms, 6×6×6 k-mesh): 12 s on 4 vCPUs (AMD EPYC)."]}}